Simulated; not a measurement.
{"formula": "Sc3TiFe8", "space_group": "R3m", "property": "plasma frequency and Fermi velocity", "method": {"name": "r²SCAN", "program": "The DFT code and BoltzTraP2 26.3.1", "known_error": "In our tests on 28 metals, its plasma frequencies missed the measured ones by 13% in the median and were mostly too high, most of all in the magnets Fe and FeSn, at 1.7 and 2.6 times the measured."}, "notes": ["BoltzTraP2 interpolated the bands from 132 irreducible k-points. The sums over the Fermi surface are at 300 K, without spin–orbit coupling. The plasma frequency is Drude's, unscreened. All electrons are taken to have one mean free path λ, which isn't calculated. Correlations that make electrons heavier are left out.", "These are the figures of the magnetic order that is given, and can change much with that order.", "The remaining notes are on the crystal's structure and ground state.", "r²SCAN can give a metal moments that are too large, or that the real one lacks, and can choose the wrong order."], "values": {"plasma_frequency_eV": 3.23, "rms_fermi_velocity_1e5_m_per_s": 4.8, "resistivity_times_mean_free_path_1e-16_ohm_m2": 24.3, "lowest_plasma_frequency_eV": 3.07, "highest_plasma_frequency_eV": 3.31, "resistivity_times_mean_free_path_along_best_axis_1e-16_ohm_m2": 23.7, "resistivity_times_mean_free_path_along_worst_axis_1e-16_ohm_m2": 25.8, "spin_polarisation_of_current_percent": 65}, "structure": {"cell": {"a": 4.947, "c": 24.233}, "sites": [["Sc", "3a", 0, 0, 0], ["Sc", "3a", 0, 0, 0.1255], ["Sc", "3a", 0, 0, 0.5013], ["Ti", "3a", 0, 0, 0.6258], ["Fe", "3a", 0, 0, 0.313], ["Fe", "3a", 0, 0, 0.8131], ["Fe", "9b", 0.1662, 0.8338, 0.8973], ["Fe", "9b", 0.1669, 0.8331, 0.3954]], "relaxed_in": "r²SCAN", "starting_structure": "a calculated one from the Alexandria database"}, "ground_state": {"method": "r²SCAN", "program": "dft", "energy_above_hull_meV_per_atom": 0, "magnetic_order": "ferrimagnetic"}, "notes_on_the_results": {"notes": ["The plasma frequency is 3.31 eV in the ab plane and 3.07 along c, with a root mean square of 3.23.", "The resistivity times λ is 23.7 × 10⁻¹⁶ Ω m² in the ab plane and 25.8 along c, with a harmonic mean of 24.3.", "The mean plasma frequency is 2.93 eV for the majority spin and 1.36 eV for the minority spin, which add in squares. In these sums the two spins have 0.19 and 0.06 states per eV and atom, with root-mean-square velocities of 5.00 and 4.10 × 10⁵ m/s. With one relaxation time, the current's spin polarisation is 65%, in favour of the majority spin."]}, "run_times": {"this_property": ["r²SCAN single point with band energies, 3 runs (12 atoms, 500 k-points, spin-polarised): from 19 s (bands at 58 k-points) to 78 s (bands at 320 k-points) on 16 vCPUs (AMD EPYC), summing to 2.3 min.", "BoltzTraP2, band interpolation and Boltzmann transport, 2 runs (12 atoms): 8 s (15 bands, 58 irreducible k-points) and 11 s (16 bands, 132 irreducible k-points) on 4 vCPUs (AMD EPYC).", "Together these used 38 vCPU-minutes."]}}